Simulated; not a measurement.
{"formula": "Pu2BrCl8", "space_group": "P-1", "property": "band gap", "method": {"name": "HSE06, without phonons or spin–orbit coupling", "program": "dft", "known_error": "We have no test on such magnets, and in our tests on four magnetic dioxides of actinides HSE06 missed the measured gap by 0.3 eV on average."}, "notes": ["Whether the gap is direct is judged in the zone of the magnetic cell, which is twice as large as the crystal's primitive cell and folds its bands.", "HSE06 with spin–orbit coupling isn't set up here for magnets.", "Spin–orbit coupling, which is left out, splits a partly filled f shell, and may change this gap markedly.", "The remaining notes are on the crystal's structure and ground state.", "A partly filled 5f shell has several states in r²SCAN, and a calculation can end in one that is up to 0.1 eV per atom above the lowest, with another gap and another ranking of the magnetic orders. An order of the 5f electrons can distort a crystal far more here than it really does: in our tests it strained a cubic one by 3.5%.", "r²SCAN puts the filled 5f levels of plutonium too high and the empty ones too low, so the real gap may be much wider than r²SCAN's, as it was by 1.5 to 2 eV in our tests of three dioxides.", "r²SCAN+rVV10 can choose the wrong magnetic order, or give one to a crystal that really has none."], "caution": "The crystal's structure or ground state is in some doubt; see the notes after the results.", "structure": {"cell": {"a": 5.907, "b": 7.115, "c": 8.476, "alpha": 114.11, "beta": 92.56, "gamma": 100.58}, "sites": [["Pu", "2i", 0.0013, 0.4584, 0.2412], ["Br", "1a", 0, 0, 0], ["Cl", "2i", 0.1312, 0.2949, 0.4561], ["Cl", "2i", 0.195, 0.3502, 0.9243], ["Cl", "2i", 0.3475, 0.7573, 0.33], ["Cl", "2i", 0.4112, 0.745, 0.8027]], "relaxed_in": "r²SCAN+rVV10", "starting_structure": "a calculated one from the Alexandria database"}, "values": {"band_gap_eV": 1.57, "gap_type": "indirect", "least_direct_gap_eV": 1.64, "band_gap_with_spin_orbit_eV": null}, "ground_state": {"method": "r²SCAN+rVV10", "program": "dft", "energy_above_hull_meV_per_atom": 157, "band_gap_eV": 0.71, "band_gap_with_spin_orbit_eV": 0.0, "magnetic_order": "antiferromagnetic"}, "notes_on_the_results": {"notes": ["The remaining notes are on the crystal's structure and ground state.", "The crystal's relaxation began in space group C2/m with 11 atoms in the primitive cell, and didn't keep that symmetry.", "The ground state's moments on plutonium are the spins alone, without the orbital moments that spin–orbit coupling brings. The real moments on plutonium, and their order, may be quite different, or they may vanish.", "Against the structure on which the magnetic orders were first compared, the lowest one's relaxation strains the crystal by up to 11.2% and shifts atoms by up to 0.59 Å."]}, "run_times": {"this_property": ["HSE06 single point with band energies, 2 runs (22 atoms, 12 k-points, bands at 9 k-points, spin-polarised): 15 to 17 min each on 32 vCPUs (Intel Xeon).", "PBEsol+U single point, 2 runs (22 atoms, 6 k-points, spin-polarised): 39 s to 2.0 min each on 4 vCPUs (Intel Xeon).", "PBEsol+U search for the lowest filling of the orbitals (22 atoms, 6 k-points, spin-polarised, light settings): 4.7 min on 4 vCPUs (Intel Xeon).", "Together these used 18 vCPU-hours."]}}